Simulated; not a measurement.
{"formula": "Fe5RhPt4", "space_group": "Pmmm", "property": "plasma frequency and Fermi velocity", "method": {"name": "r²SCAN", "program": "The DFT code and BoltzTraP2 26.3.1", "known_error": "In our tests on 28 metals, its plasma frequencies missed the measured ones by 13% in the median and were mostly too high, most of all in the magnets Fe and FeSn, at 1.7 and 2.6 times the measured."}, "notes": ["BoltzTraP2 interpolated the bands from 919 irreducible k-points. The sums over the Fermi surface are at 300 K, without spin–orbit coupling. The plasma frequency is Drude's, unscreened. All electrons are taken to have one mean free path λ, which isn't calculated. Correlations that make electrons heavier are left out.", "These are the figures of the magnetic order that is given, and can change much with that order.", "The remaining notes are on the crystal's structure and ground state.", "r²SCAN puts the magnetic metals Cr, Fe and Co too low in energy beside many of their compounds, so one that has been made can seem unstable, most of all where that element is among its competing phases.", "r²SCAN can give a metal moments that are too large, or that the real one lacks, and can choose the wrong order."], "caution": "The crystal's structure or ground state is in some doubt; see the notes after the results.", "structure": {"cell": {"a": 2.779, "b": 3.562, "c": 13.913}, "sites": [["Fe", "1a", 0, 0, 0], ["Fe", "2q", 0, 0, 0.202], ["Fe", "2q", 0, 0, 0.4043], ["Rh", "1h", 0.5, 0.5, 0.5], ["Pt", "2t", 0.5, 0.5, 0.1005], ["Pt", "2t", 0.5, 0.5, 0.3017]], "relaxed_in": "r²SCAN", "starting_structure": "a calculated one from the Alexandria database"}, "values": {"plasma_frequency_eV": 3.17, "rms_fermi_velocity_1e5_m_per_s": 3.54, "resistivity_times_mean_free_path_1e-16_ohm_m2": 18.6, "lowest_plasma_frequency_eV": 2.23, "highest_plasma_frequency_eV": 4.3, "resistivity_times_mean_free_path_along_best_axis_1e-16_ohm_m2": 10.3, "resistivity_times_mean_free_path_along_worst_axis_1e-16_ohm_m2": 38.5}, "ground_state": {"method": "r²SCAN", "program": "dft", "energy_above_hull_meV_per_atom": 24, "magnetic_order": "antiferromagnetic", "kind_of_order_is_decided_in_this_method": false}, "notes_on_the_results": {"notes": ["The plasma frequency is 4.30 eV along b, 2.58 along a and 2.23 along c, with a root mean square of 3.17. On their own k-mesh, these sums have 0.42 states per eV and atom at the Fermi level.", "The resistivity times λ is 10.3 × 10⁻¹⁶ Ω m² along b, 26.1 along a and 38.5 along c, with a harmonic mean of 18.6.", "The remaining notes are on the crystal's structure and ground state.", "The magnetic order is undecided, since the lowest states are too close to rank with confidence.", "Against the structure on which the magnetic orders were first compared, the lowest one's relaxation strains the crystal by up to 2.4%."]}, "run_times": {"this_property": ["r²SCAN single point with band energies, 14 runs (20 atoms, 320 k-points, spin-polarised): from 43 s (bands at 60 k-points) to 1.7 min (bands at 230 k-points) on 16 vCPUs (AMD EPYC), summing to 18 min.", "BoltzTraP2, band interpolation and Boltzmann transport, 4 runs (20 atoms): from 7 s (24 bands, 60 irreducible k-points) to 13 s (26 bands, 919 irreducible k-points) on 4 vCPUs (AMD EPYC), summing to 35 s.", "Together these used 4.9 vCPU-hours."]}}